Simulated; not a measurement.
{"formula": "MgNb2Co3Bi3", "space_group": "Cc", "property": "relaxed structure and formation energy", "method": {"name": "r²SCAN", "program": "dft", "known_error": "On compounds other than oxides and halides in our tests, it missed measured formation enthalpies by 0.06 eV per atom and volumes by 1.6% on average. Its competing phases and elements may have used any of our builds. Put on one zero, their energies agreed within 0.13 meV per atom in nine of ten, but about one magnetic run in fifty ended in another state."}, "notes": ["A learned potential took the relaxation's first steps, and DFT finished it. No distortion of lower symmetry was looked for, except any that an order of spins or orbitals brings, so the crystal may be unstable against one.", "The values with spin–orbit coupling rest on a further run, with no atom moved. All the others leave it out. In our tests on four compounds of Pb, formation energies lay 0.12 eV per atom below measured enthalpies on average without the coupling, and 0.03 below with it.", "The hull is built from a list of measured and predicted phases of these elements, in the same method. Most of those were relaxed by a learned potential and then loosely by DFT, which in a few left the potential's cell as it was.", "In our tests the cohesive energies of 22 transition metals missed by 0.4 eV per atom on average, and a compound carries its elements' errors in proportion.", "Without spin–orbit coupling, which lowers free atoms of Tl, Pb, Bi and Po, the cohesive energy is too high.", "A label such as Nb1 counts that element's sites, in the structure's order.", "Our list of phases has no other structure of this formula, so none was compared.", "r²SCAN puts the magnetic metals Cr, Fe and Co too low in energy beside many of their compounds, so one that has been made can seem unstable, most of all where that element is among its competing phases. In our tests, the formation energies of CoSb, Co₂P, Zr₂Co, HfCo₂, FeGe, FeSi and Cr₃Si lay about 0.1 to 0.2 eV per atom above measured ones, but those of Pt's alloys with Cr or Fe (CrPt₃, FePt, FePt₃ and Fe₃Pt) lay about as far below."], "caution": "Some of these results are doubtful; see the notes after them.", "values": {"formation_energy_eV_per_atom": -0.049, "energy_above_hull_meV_per_atom": 68, "cohesive_energy_eV_per_atom": 4.0, "band_gap_eV": 1.02, "gap_is_direct": false, "least_direct_gap_eV": 1.06, "density_g_per_cm3": 10.03, "volume_Å3_per_atom": 18.66, "magnetic_order": "none", "formation_energy_with_spin_orbit_eV_per_atom": -0.001, "band_gap_with_spin_orbit_eV": 1.01, "least_direct_gap_with_spin_orbit_eV": 1.04, "dimensions_of_bonding": 3, "is_polar": true, "nearest_neighbours_Å": {"Nb–Co": 2.48, "Co–Bi": 2.57, "Mg–Co": 2.7}, "neighbours": {"Mg": "4 Co at 2.70 to 2.80 Å and 6 Bi at 2.95 to 3.02 Å", "Nb1 and Nb2": "4 Co at 2.48 to 2.62 Å and 6 Bi at 3.01 to 3.13 Å", "Co1 and Co2": "3 Nb at 2.55 to 2.62 Å, 4 Bi at 2.57 to 2.68 Å and 1 Mg at 2.77 to 2.79 Å", "Co3": "2 Nb at 2.48 and 2.50 Å, 4 Bi at 2.57 to 2.69 Å and 2 Mg at 2.70 and 2.80 Å", "Bi1 and Bi2": "4 Co at 2.57 to 2.68 Å, 2 Mg at 2.95 to 3.01 Å and 4 Nb at 3.01 to 3.13 Å", "Bi3": "4 Co at 2.57 to 2.69 Å, 2 Mg at 2.95 and 3.02 Å and 4 Nb at 3.04 to 3.12 Å"}, "lowest_mixture_of_other_formulas": [{"formula": "NbCo", "space_group": "Pm-3m", "share_of_atoms": 0.444, "formation_energy_eV_per_atom": -0.127, "structure_is_from": "the Materials Project"}, {"formula": "Bi", "share_of_atoms": 0.259}, {"formula": "Mg3Bi2", "space_group": "Ia-3", "share_of_atoms": 0.185, "formation_energy_eV_per_atom": -0.324, "structure_is_from": "the Materials Project"}, {"formula": "Co", "share_of_atoms": 0.111}], "energy_above_that_mixture_meV_per_atom": 68}, "structure": {"cell": {"a": 7.438, "b": 12.885, "c": 7.434, "beta": 109.5}, "sites": [["Mg", "4a", 0, 0.0861, 0], ["Nb", "4a", 0.0004, 0.2514, 0.4909], ["Nb", "4a", 0.4909, 0.0837, 0.4914], ["Co", "4a", 0.1018, 0.4162, 0.3603], ["Co", "4a", 0.1279, 0.2602, 0.8598], ["Co", "4a", 0.138, 0.0952, 0.385], ["Bi", "4a", 0.2348, 0.0811, 0.75], ["Bi", "4a", 0.2504, 0.254, 0.2387], ["Bi", "4a", 0.2559, 0.4223, 0.7422]], "relaxed_in": "r²SCAN", "before_relaxation": {"source": "a calculated one from the Open Quantum Materials Database", "space_group": "Cc", "cell": {"a": 7.486, "b": 12.96, "c": 7.468, "beta": 109.5}, "sites": [["Mg", "4a", 0, 0.0855, 0], ["Nb", "4a", 0, 0.2512, 0.4933], ["Nb", "4a", 0.493, 0.0836, 0.4936], ["Co", "4a", 0.1034, 0.4164, 0.3623], ["Co", "4a", 0.1284, 0.2596, 0.8624], ["Co", "4a", 0.1371, 0.0942, 0.3855], ["Bi", "4a", 0.2363, 0.081, 0.7517], ["Bi", "4a", 0.2506, 0.2534, 0.2417], ["Bi", "4a", 0.2566, 0.4219, 0.7437]]}}, "notes_on_the_results": {"notes": ["The formation energy is relative to hcp Mg, bcc Nb, ferromagnetic fcc Co (lower in r²SCAN than its usual form) and rhombohedral Bi.", "No moments survive from a start with parallel spins.", "The band gap is indirect, from the zone-boundary point k = (0, 1, 0) to a point near k = (0.33, 1, −0.33). The least direct gap lies at the zone-boundary point k = (0, 1, 0). Here k is in the reciprocal axes of the conventional cell.", "Spin–orbit coupling narrows the gap in r²SCAN little, if at all. In our tests on such compounds of Pb, Bi or Po, that gap was typically 20 to 30% narrower than HSE06's, which may itself be too wide."]}, "run_times": {"relaxation_and_ground_state": ["The learned potential PET-OMat, first guess at the structure, which DFT may not use (18 atoms): 10 s on 4 vCPUs (AMD EPYC).", "r²SCAN single point, 2 runs (18 atoms, 3×3×3 k-mesh): 27 s and 50 s (spin-polarised) on 4 vCPUs (AMD EPYC).", "r²SCAN single point (18 atoms, 5×5×5 k-mesh): 18 s on 16 vCPUs (AMD EPYC).", "r²SCAN relaxation (18 atoms, 3×3×3 k-mesh, 5 steps): 11 s on 16 vCPUs (AMD EPYC).", "r²SCAN single point with band energies, 2 runs (18 atoms, 3×3×3 k-mesh): 22 s (bands at 46 k-points) and 24 s (bands at 78 k-points) on 16 vCPUs (AMD EPYC).", "r²SCAN+SOC single point with band energies (18 atoms, 3×3×3 k-mesh, bands at 11 k-points): 35 s on 16 vCPUs (AMD EPYC).", "Together these used 35 vCPU-minutes."]}}